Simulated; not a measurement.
{"material": "amorphous Si₀.₆Zr₀.₄O₂ on InAlAs₂", "family": "amorphous insulators on silicon, germanium and other cubic channels", "design": {"channel": "InAlAs2", "host": "Si", "guest": "Zr", "share": 0.4, "nitrogen": 0}, "what": "one periodic stack of amorphous Si₀.₆Zr₀.₄O₂ and InAlAs₂(001), with two interfaces", "formula": "Al24In24Zr20As40O112Si30", "method": "A stack is periodic, with two abrupt interfaces on InAlAs₂(001), and has no native oxide, interlayer, hydrogen or fixed charge. Both of the channel's faces end in Al and In. The insulator has just enough extra anions to take the electrons of the faces' cut bonds. The channel is an unstrained, ordered cell of eight atoms, and not a random alloy. The insulator was melted and quenched between the faces by the learned potential PET-MAD, with every mass set to 25 u, under restraints that keep the channel whole, its back bonds free of anions, the anions apart and the film unpolarised. Then r²SCAN relaxed it for up to about eight steps at one k-point, with the channel's inner planes held, and lined up the two sides by the potentials at their atoms. The insulator's edges are medians over 6 cells of the glass alone, which PET-MAD quenched and r²SCAN relaxed. They are from PBE0 with 1/ε∞ of exact exchange, in one snapshot of PET-MAD's zero-point and 300 K vibrations. The channel's edges are HSE06's at r²SCAN's lattice, with the valence edge raised as spin–orbit coupling raises r²SCAN's. The code is our DFT code, but for the channel's lattice and spin–orbit shift and the glass's ε∞, which are VASP's.", "check_against_measurements": {"summary": "This method failed its check, against internal photoemission from one group on 12 channels and photoemission from seven groups on silicon. Between channels, a change in the insulator's conduction edge over the channel's valence edge was 0.68 eV off (root mean square), where 0.5 was allowed and predicting no change gives 0.70. A change of insulator was 0.69 eV off for electrons, against 0.64, and 0.87 for holes, against 0.92. Without silica, both were about twice as far off as predicting no change. Against internal photoemission, the conduction edges of insulators other than silica lay 0.5 eV too low on silicon, on average, and 0.5 eV too high on germanium. Barriers for holes were 0.7 eV too high on average, and Al₂O₃'s and HfO₂'s on silicon 0.9 to 2.3 eV too high. Nine of the alloy channels weren't compared, SiGe among them. The channel's gap, which the barrier for electrons subtracts, is unchecked, as are the density, the permittivity and the bonds.", "properties": {}}, "caveats": ["The potential feels no long-range field, and it sets where the ions near the interface end up, and so the interface's dipole. Melting eight pairs again in r²SCAN moved their mean barriers by up to 0.7 eV, and the standard errors leave that out.", "A stack has a gap if r²SCAN gives it over 0.3 eV at its one k-point. The others are averaged in, and the mean is unsound if they are the majority.", "By our own rule, a cell is partly crystallised if its cations' strongest Bragg peak is over half a perfect crystal's. Glassy ones have 0.15 to 0.4 of it, and some lie between.", "The hybrid's gaps of these glasses can miss those of real films by about 2 eV either way. Silica's is 9.9 eV against a measured 8.9 (Afanas'ev and Stesmans, 2000)."], "this_stack": {"electron_barrier_ev": 2.487, "hole_barrier_ev": 3.893, "r2scan_gap_at_one_k_point_ev": 1.863}, "mean_of_all_stacks": {"electron_barrier_ev": 2.456, "hole_barrier_ev": 3.929, "percent_with_a_gap": 100.0}, "partly_crystallised": false, "strongest_bragg_peak_of_the_cations": 0.175, "mean_atom_of_the_channel_faces": {"bonds_to_insulator_anions": 2.125, "bonds_to_insulator_cations": 0.25, "bonds_along_the_face": 0.0, "share_with_under_four_bonds": 0.062}, "largest_force_left_ev_angstrom": 0.048, "quench_ps": 13.8, "structure_from_learned_potential": {"lattice_angstrom": [[11.771, 0.0, 0.0], [0.0, 11.771, 0.0], [0.0, 0.0, 32.966]], "sites_fractional": [["Al", 0.0226, 0.0243, 0.4458], ["In", 0.2321, 0.2331, 0.4363], ["Al", 0.9578, 0.5109, 0.442], ["In", 0.26, 0.7352, 0.4566], ["Al", 0.5195, 0.0097, 0.4578], ["In", 0.7523, 0.2644, 0.4418], ["Al", 0.4859, 0.5094, 0.4616], ["In", 0.7332, 0.7308, 0.4447], ["As", 0.0983, 0.3822, 0.4022], ["As", 0.3931, 0.1146, 0.4049], ["As", 0.1225, 0.8687, 0.4076], ["As", 0.3853, 0.6181, 0.4054], ["As", 0.6005, 0.3703, 0.4], ["As", 0.8882, 0.1271, 0.4005], ["As", 0.6053, 0.8749, 0.4063], ["As", 0.8758, 0.6374, 0.3929], ["Al", 0.9977, 0.2505, 0.356], ["In", 0.2512, 0.9937, 0.3593], ["Al", 0.0068, 0.7573, 0.3569], ["In", 0.2472, 0.4994, 0.3587], ["Al", 0.4991, 0.2438, 0.3572], ["In", 0.7483, 0.9977, 0.3592], ["Al", 0.4954, 0.7464, 0.359], ["In", 0.74, 0.4898, 0.3568], ["As", 0.1142, 0.125, 0.3124], ["As", 0.3858, 0.375, 0.3124], ["As", 0.1142, 0.625, 0.3124], ["As", 0.3858, 0.875, 0.3124], ["As", 0.6142, 0.125, 0.3124], ["As", 0.8858, 0.375, 0.3124], ["As", 0.6142, 0.625, 0.3124], ["As", 0.8858, 0.875, 0.3124], ["Al", 0.0, 0.0, 0.2678], ["In", 0.25, 0.25, 0.2678], ["Al", 0.0, 0.5, 0.2678], ["In", 0.25, 0.75, 0.2678], ["Al", 0.5, 0.0, 0.2678], ["In", 0.75, 0.25, 0.2678], ["Al", 0.5, 0.5, 0.2678], ["In", 0.75, 0.75, 0.2678], ["As", 0.1142, 0.375, 0.2232], ["As", 0.3858, 0.125, 0.2232], ["As", 0.1142, 0.875, 0.2232], ["As", 0.3858, 0.625, 0.2232], ["As", 0.6142, 0.375, 0.2232], ["As", 0.8858, 0.125, 0.2232], ["As", 0.6142, 0.875, 0.2232], ["As", 0.8858, 0.625, 0.2232], ["Al", 0.0, 0.25, 0.1785], ["In", 0.25, 0.0, 0.1785], ["Al", 0.0, 0.75, 0.1785], ["In", 0.25, 0.5, 0.1785], ["Al", 0.5, 0.25, 0.1785], ["In", 0.75, 0.0, 0.1785], ["Al", 0.5, 0.75, 0.1785], ["In", 0.75, 0.5, 0.1785], ["As", 0.1142, 0.125, 0.1339], ["As", 0.3858, 0.375, 0.1339], ["As", 0.1142, 0.625, 0.1339], ["As", 0.3858, 0.875, 0.1339], ["As", 0.6142, 0.125, 0.1339], ["As", 0.8858, 0.375, 0.1339], ["As", 0.6142, 0.625, 0.1339], ["As", 0.8858, 0.875, 0.1339], ["Al", 0.9929, 0.006, 0.0932], ["In", 0.2505, 0.2523, 0.0882], ["Al", 0.9979, 0.5075, 0.0883], ["In", 0.2479, 0.7472, 0.0887], ["Al", 0.4971, 0.0057, 0.0927], ["In", 0.7417, 0.2616, 0.0886], ["Al", 0.5024, 0.5021, 0.0885], ["In", 0.7498, 0.7508, 0.0868], ["As", 0.1152, 0.3853, 0.045], ["As", 0.4019, 0.133, 0.0455], ["As", 0.0988, 0.8778, 0.0518], ["As", 0.3878, 0.6234, 0.0442], ["As", 0.6152, 0.3882, 0.0392], ["As", 0.8849, 0.1313, 0.0495], ["As", 0.6034, 0.8848, 0.0485], ["As", 0.8954, 0.6373, 0.039], ["Al", 0.0297, 0.2269, 0.008], ["In", 0.2498, 0.0001, 0.0173], ["Al", 0.0005, 0.7828, 0.9936], ["In", 0.2689, 0.4834, 0.9992], ["Al", 0.5095, 0.2503, 0.9924], ["In", 0.7228, 0.0342, 0.0101], ["Al", 0.4671, 0.7832, 0.0035], ["In", 0.7756, 0.4958, 0.9963], ["O", 0.9871, 0.5625, 0.6554], ["O", 0.4831, 0.1719, 0.6133], ["O", 0.384, 0.45, 0.7382], ["O", 0.1877, 0.8138, 0.6035], ["Si", 0.6082, 0.1316, 0.8176], ["Si", 0.8584, 0.9391, 0.9269], ["O", 0.5677, 0.7733, 0.9664], ["O", 0.7231, 0.7287, 0.5942], ["Si", 0.3031, 0.4297, 0.8588], ["O", 0.3198, 0.7863, 0.5112], ["O", 0.0509, 0.5951, 0.5639], ["O", 0.8002, 0.19, 0.8935], ["O", 0.8938, 0.2109, 0.748], ["O", 0.6372, 0.1709, 0.9828], ["O", 0.5048, 0.0365, 0.8314], ["O", 0.3404, 0.422, 0.5466], ["O", 0.4336, 0.6604, 0.6933], ["O", 0.998, 0.4408, 0.7409], ["O", 0.2584, 0.2098, 0.9249], ["O", 0.784, 0.2227, 0.5009], ["O", 0.7663, 0.0182, 0.9495], ["O", 0.5457, 0.7656, 0.5431], ["Zr", 0.4068, 0.1301, 0.6644], ["Si", 0.7973, 0.5077, 0.9101], ["Si", 0.2862, 0.9094, 0.6032], ["O", 0.355, 0.4071, 0.8147], ["Zr", 0.4442, 0.9961, 0.7708], ["O", 0.8321, 0.4444, 0.46], ["Si", 0.0817, 0.5348, 0.5199], ["O", 0.7122, 0.6001, 0.6699], ["O", 0.4868, 0.2195, 0.9372], ["Si", 0.9478, 0.0814, 0.6499], ["O", 0.3385, 0.8372, 0.9846], ["O", 0.4204, 0.6057, 0.9328], ["O", 0.1289, 0.7496, 0.9717], ["O", 0.7186, 0.5925, 0.9392], ["Zr", 0.598, 0.7159, 0.6819], ["O", 0.6984, 0.4416, 0.522], ["O", 0.786, 0.4746, 0.5948], ["O", 0.7076, 0.446, 0.8802], ["O", 0.2547, 0.2614, 0.4994], ["O", 0.6343, 0.1323, 0.5552], ["O", 0.0028, 0.5512, 0.8137], ["Si", 0.1026, 0.2701, 0.8416], ["O", 0.1914, 0.9587, 0.9514], ["Zr", 0.0879, 0.6841, 0.6122], ["O", 0.3893, 0.849, 0.7303], ["O", 0.6939, 0.8652, 0.6644], ["O", 0.777, 0.0026, 0.5242], ["O", 0.9745, 0.7655, 0.8349], ["O", 0.1844, 0.9614, 0.8672], ["O", 0.1442, 0.1331, 0.9992], ["O", 0.5289, 0.8496, 0.7947], ["Si", 0.4315, 0.8427, 0.5308], ["O", 0.1898, 0.6222, 0.7367], ["O", 0.9295, 0.7547, 0.6264], ["Si", 0.2292, 0.8262, 0.9534], ["O", 0.6576, 0.9309, 0.74], ["O", 0.1681, 0.1601, 0.8249], ["O", 0.1011, 0.137, 0.4662], ["Si", 0.5414, 0.2192, 0.5732], ["O", 0.3971, 0.8811, 0.577], ["O", 0.3261, 0.9246, 0.6518], ["O", 0.1973, 0.3785, 0.7008], ["O", 0.8805, 0.5865, 0.8817], ["O", 0.598, 0.221, 0.857], ["O", 0.5718, 0.7533, 0.8731], ["Zr", 0.0878, 0.2318, 0.5229], ["Si", 0.1728, 0.1272, 0.6088], ["O", 0.5304, 0.0124, 0.6803], ["O", 0.6047, 0.3383, 0.5846], ["Si", 0.3678, 0.2885, 0.9312], ["O", 0.7373, 0.0866, 0.6974], ["O", 0.2445, 0.1628, 0.6481], ["O", 0.2975, 0.5646, 0.8683], ["O", 0.0297, 0.3263, 0.8053], ["Si", 0.9161, 0.9899, 0.5255], ["Si", 0.9166, 0.1357, 0.8799], ["O", 0.0279, 0.2215, 0.8801], ["O", 0.0564, 0.3993, 0.5212], ["O", 0.0218, 0.586, 0.4802], ["Zr", 0.8814, 0.9133, 0.8223], ["O", 0.3324, 0.6191, 0.579], ["Zr", 0.1099, 0.5282, 0.6996], ["Si", 0.7397, 0.5231, 0.4858], ["Si", 0.4403, 0.4686, 0.7827], ["O", 0.6291, 0.5561, 0.4579], ["O", 0.5656, 0.4236, 0.7919], ["O", 0.711, 0.0247, 0.8182], ["O", 0.9613, 0.0332, 0.9128], ["O", 0.1535, 0.229, 0.5773], ["O", 0.8381, 0.0363, 0.6244], ["O", 0.0969, 0.655, 0.8774], ["O", 0.2977, 0.0024, 0.7978], ["Si", 0.7048, 0.1176, 0.5134], ["O", 0.2141, 0.5741, 0.5106], ["O", 0.8064, 0.8953, 0.8835], ["O", 0.3773, 0.3452, 0.9776], ["Zr", 0.3719, 0.601, 0.638], ["Si", 0.9588, 0.439, 0.7898], ["O", 0.8272, 0.4271, 0.7994], ["O", 0.6263, 0.1004, 0.4726], ["O", 0.4738, 0.94, 0.5001], ["Zr", 0.3346, 0.695, 0.7546], ["Zr", 0.0266, 0.2571, 0.7196], ["O", 0.4508, 0.2339, 0.5366], ["O", 0.1121, 0.1247, 0.7378], ["O", 0.3372, 0.046, 0.718], ["Si", 0.5914, 0.6941, 0.5812], ["O", 0.4299, 0.3743, 0.4732], ["O", 0.9611, 0.2111, 0.6674], ["Zr", 0.8253, 0.8778, 0.6056], ["O", 0.4331, 0.586, 0.5033], ["Si", 0.2924, 0.6129, 0.9147], ["O", 0.002, 0.2278, 0.9572], ["Si", 0.646, 0.8181, 0.7703], ["Zr", 0.7713, 0.1005, 0.7566], ["Zr", 0.6459, 0.1444, 0.9179], ["O", 0.958, 0.9431, 0.4824], ["O", 0.6373, 0.7123, 0.7407], ["O", 0.3747, 0.4456, 0.6574], ["O", 0.5891, 0.9998, 0.9026], ["O", 0.181, 0.368, 0.8604], ["Zr", 0.6124, 0.906, 0.8532], ["O", 0.5861, 0.5576, 0.5757], ["Zr", 0.1591, 0.7948, 0.8486], ["Si", 0.1839, 0.0239, 0.8229], ["O", 0.0558, 0.0642, 0.6205], ["Si", 0.6702, 0.449, 0.5695], ["O", 0.7388, 0.8122, 0.8066], ["O", 0.7172, 0.2206, 0.7979], ["O", 0.0845, 0.9401, 0.8017], ["Si", 0.9812, 0.6321, 0.8531], ["O", 0.3821, 0.3765, 0.8943], ["O", 0.2545, 0.755, 0.8046], ["O", 0.9776, 0.1083, 0.5367], ["Si", 0.3014, 0.922, 0.7011], ["O", 0.4363, 0.6046, 0.7879], ["O", 0.8543, 0.4314, 0.945], ["O", 0.9625, 0.9907, 0.6867], ["O", 0.8865, 0.9641, 0.7638], ["O", 0.56, 0.1255, 0.7691], ["Si", 0.6568, 0.978, 0.691], ["O", 0.2438, 0.0282, 0.5853], ["O", 0.1761, 0.8765, 0.7118], ["O", 0.923, 0.0734, 0.8371], ["Si", 0.3352, 0.5569, 0.5351], ["Zr", 0.8311, 0.5993, 0.6299], ["O", 0.7875, 0.6479, 0.4967], ["O", 0.9289, 0.8927, 0.5606], ["Zr", 0.051, 0.973, 0.7366], ["O", 0.9124, 0.851, 0.959], ["O", 0.2023, 0.6146, 0.6526], ["Si", 0.3716, 0.3242, 0.5138], ["Zr", 0.5719, 0.6689, 0.9224], ["O", 0.2146, 0.5401, 0.9444], ["O", 0.4075, 0.2618, 0.7002], ["Zr", 0.6878, 0.3672, 0.8264], ["Si", 0.3415, 0.379, 0.6988], ["O", 0.5176, 0.7083, 0.6235], ["Zr", 0.1182, 0.1229, 0.9371], ["O", 0.2662, 0.7571, 0.9108]]}, "structure_after_r2scan": {"lattice_angstrom": [[11.771, 0.0, 0.0], [0.0, 11.771, 0.0], [0.0, 0.0, 32.966]], "sites_fractional": [["Al", 0.0197, 0.0232, 0.44], ["In", 0.2369, 0.2301, 0.4353], ["Al", 0.9605, 0.5033, 0.4408], ["In", 0.2579, 0.7374, 0.4504], ["Al", 0.5168, 0.9953, 0.4569], ["In", 0.7568, 0.2602, 0.4442], ["Al", 0.4903, 0.4921, 0.459], ["In", 0.7338, 0.7225, 0.4446], ["As", 0.1021, 0.3781, 0.4021], ["As", 0.3971, 0.1114, 0.4048], ["As", 0.1222, 0.8674, 0.4044], ["As", 0.3878, 0.6137, 0.4045], ["As", 0.6026, 0.3647, 0.4016], ["As", 0.8849, 0.1302, 0.3983], ["As", 0.6075, 0.8676, 0.4057], ["As", 0.8766, 0.6332, 0.3931], ["Al", 0.9988, 0.2514, 0.3551], ["In", 0.2528, 0.9956, 0.3582], ["Al", 0.0045, 0.7546, 0.3559], ["In", 0.2469, 0.4991, 0.3581], ["Al", 0.4987, 0.2429, 0.357], ["In", 0.7462, 0.9958, 0.3588], ["Al", 0.4947, 0.7441, 0.3582], ["In", 0.7387, 0.4882, 0.357], ["As", 0.1142, 0.125, 0.3124], ["As", 0.3858, 0.375, 0.3124], ["As", 0.1142, 0.625, 0.3124], ["As", 0.3858, 0.875, 0.3124], ["As", 0.6142, 0.125, 0.3124], ["As", 0.8858, 0.375, 0.3124], ["As", 0.6142, 0.625, 0.3124], ["As", 0.8858, 0.875, 0.3124], ["Al", 0.0, 0.0, 0.2678], ["In", 0.25, 0.25, 0.2678], ["Al", 0.0, 0.5, 0.2678], ["In", 0.25, 0.75, 0.2678], ["Al", 0.5, 0.0, 0.2678], ["In", 0.75, 0.25, 0.2678], ["Al", 0.5, 0.5, 0.2678], ["In", 0.75, 0.75, 0.2678], ["As", 0.1142, 0.375, 0.2232], ["As", 0.3858, 0.125, 0.2232], ["As", 0.1142, 0.875, 0.2232], ["As", 0.3858, 0.625, 0.2232], ["As", 0.6142, 0.375, 0.2232], ["As", 0.8858, 0.125, 0.2232], ["As", 0.6142, 0.875, 0.2232], ["As", 0.8858, 0.625, 0.2232], ["Al", 0.0, 0.25, 0.1785], ["In", 0.25, 0.0, 0.1785], ["Al", 0.0, 0.75, 0.1785], ["In", 0.25, 0.5, 0.1785], ["Al", 0.5, 0.25, 0.1785], ["In", 0.75, 0.0, 0.1785], ["Al", 0.5, 0.75, 0.1785], ["In", 0.75, 0.5, 0.1785], ["As", 0.1142, 0.125, 0.1339], ["As", 0.3858, 0.375, 0.1339], ["As", 0.1142, 0.625, 0.1339], ["As", 0.3858, 0.875, 0.1339], ["As", 0.6142, 0.125, 0.1339], ["As", 0.8858, 0.375, 0.1339], ["As", 0.6142, 0.625, 0.1339], ["As", 0.8858, 0.875, 0.1339], ["Al", 0.9936, 0.0051, 0.0927], ["In", 0.2507, 0.2517, 0.0881], ["Al", 0.9986, 0.5056, 0.0879], ["In", 0.2504, 0.7444, 0.0893], ["Al", 0.4982, 0.0048, 0.0916], ["In", 0.7417, 0.2609, 0.0881], ["Al", 0.5034, 0.5006, 0.0874], ["In", 0.7502, 0.7493, 0.0872], ["As", 0.1151, 0.3824, 0.044], ["As", 0.4004, 0.1323, 0.0444], ["As", 0.1005, 0.8737, 0.0524], ["As", 0.3867, 0.6212, 0.0428], ["As", 0.6142, 0.3845, 0.0367], ["As", 0.8827, 0.1282, 0.0485], ["As", 0.6029, 0.8803, 0.0475], ["As", 0.8938, 0.6346, 0.0386], ["Al", 0.0287, 0.2232, 0.0079], ["In", 0.2496, 0.9957, 0.0166], ["Al", 0.0017, 0.7785, 0.9952], ["In", 0.2669, 0.4807, 0.9974], ["Al", 0.5048, 0.2456, 0.99], ["In", 0.7209, 0.0307, 0.0088], ["Al", 0.4648, 0.7813, 0.0023], ["In", 0.7735, 0.496, 0.9934], ["O", 0.9699, 0.569, 0.6545], ["O", 0.4856, 0.1545, 0.6145], ["O", 0.3711, 0.4459, 0.7356], ["O", 0.1781, 0.8047, 0.6012], ["Si", 0.6043, 0.1261, 0.8161], ["Si", 0.8576, 0.931, 0.9282], ["O", 0.5614, 0.7726, 0.9637], ["O", 0.7068, 0.7233, 0.5892], ["Si", 0.2919, 0.4255, 0.8569], ["O", 0.3027, 0.7666, 0.5088], ["O", 0.0492, 0.5801, 0.5608], ["O", 0.7934, 0.1819, 0.8929], ["O", 0.875, 0.2137, 0.7406], ["O", 0.6312, 0.1638, 0.9802], ["O", 0.4887, 0.0404, 0.8253], ["O", 0.3578, 0.4031, 0.5472], ["O", 0.4099, 0.6561, 0.6894], ["O", 0.988, 0.4313, 0.7382], ["O", 0.2543, 0.2036, 0.9232], ["O", 0.7883, 0.1993, 0.5018], ["O", 0.756, 0.0062, 0.9473], ["O", 0.5295, 0.7527, 0.5393], ["Zr", 0.3906, 0.1252, 0.6634], ["Si", 0.7917, 0.5067, 0.9062], ["Si", 0.2744, 0.9018, 0.5999], ["O", 0.3405, 0.4055, 0.812], ["Zr", 0.4362, 0.0025, 0.762], ["O", 0.834, 0.4374, 0.4596], ["Si", 0.0807, 0.5186, 0.5173], ["O", 0.6946, 0.6022, 0.6669], ["O", 0.4825, 0.2144, 0.9343], ["Si", 0.939, 0.0612, 0.6471], ["O", 0.3357, 0.8352, 0.9833], ["O", 0.4145, 0.5981, 0.9315], ["O", 0.1275, 0.742, 0.9721], ["O", 0.7093, 0.5894, 0.9347], ["Zr", 0.5739, 0.7115, 0.6792], ["O", 0.6999, 0.4281, 0.5205], ["O", 0.7761, 0.4679, 0.5943], ["O", 0.7058, 0.4385, 0.8765], ["O", 0.2569, 0.2497, 0.4997], ["O", 0.6394, 0.1144, 0.5579], ["O", 0.9936, 0.5452, 0.8093], ["Si", 0.0908, 0.266, 0.8404], ["O", 0.1841, 0.952, 0.9495], ["Zr", 0.072, 0.6777, 0.6078], ["O", 0.3726, 0.8469, 0.7258], ["O", 0.647, 0.8635, 0.6628], ["O", 0.7848, 0.9821, 0.5297], ["O", 0.9615, 0.761, 0.8271], ["O", 0.1921, 0.9593, 0.8634], ["O", 0.1417, 0.1276, 0.9987], ["O", 0.5086, 0.8519, 0.7879], ["Si", 0.4139, 0.8272, 0.5273], ["O", 0.1774, 0.6207, 0.7331], ["O", 0.9118, 0.7485, 0.6161], ["Si", 0.2249, 0.8205, 0.9528], ["O", 0.6633, 0.9224, 0.7393], ["O", 0.1594, 0.1595, 0.8224], ["O", 0.1028, 0.13, 0.4622], ["Si", 0.5424, 0.2014, 0.5736], ["O", 0.3832, 0.8705, 0.5732], ["O", 0.3157, 0.9207, 0.6483], ["O", 0.1837, 0.3766, 0.6971], ["O", 0.8709, 0.586, 0.8765], ["O", 0.5913, 0.2153, 0.855], ["O", 0.5439, 0.7502, 0.8699], ["Zr", 0.0867, 0.2217, 0.519], ["Si", 0.1612, 0.1183, 0.6058], ["O", 0.5083, 0.0173, 0.6945], ["O", 0.6003, 0.3249, 0.5821], ["Si", 0.3633, 0.2833, 0.9286], ["O", 0.7237, 0.0782, 0.6934], ["O", 0.2346, 0.1614, 0.6438], ["O", 0.2888, 0.56, 0.8669], ["O", 0.0097, 0.3191, 0.8058], ["Si", 0.9259, 0.9735, 0.5199], ["Si", 0.9106, 0.1267, 0.8802], ["O", 0.0206, 0.2133, 0.8791], ["O", 0.0426, 0.3854, 0.5163], ["O", 0.0275, 0.5802, 0.4781], ["Zr", 0.8562, 0.9048, 0.8238], ["O", 0.329, 0.6042, 0.5748], ["Zr", 0.0944, 0.5268, 0.6972], ["Si", 0.7415, 0.5159, 0.4859], ["Si", 0.4281, 0.464, 0.7803], ["O", 0.6315, 0.5513, 0.4581], ["O", 0.5521, 0.4132, 0.789], ["O", 0.6978, 0.014, 0.8207], ["O", 0.9566, 0.0295, 0.9145], ["O", 0.1366, 0.2218, 0.5756], ["O", 0.8364, 0.0079, 0.6194], ["O", 0.0864, 0.658, 0.8719], ["O", 0.2935, 0.0114, 0.7915], ["Si", 0.7079, 0.097, 0.5157], ["O", 0.2154, 0.5348, 0.5094], ["O", 0.8173, 0.8787, 0.885], ["O", 0.375, 0.3416, 0.9746], ["Zr", 0.3536, 0.5909, 0.6344], ["Si", 0.9467, 0.4315, 0.7868], ["O", 0.813, 0.4254, 0.7939], ["O", 0.6292, 0.0699, 0.4767], ["O", 0.451, 0.9231, 0.4951], ["Zr", 0.3234, 0.692, 0.7515], ["Zr", 0.0105, 0.252, 0.7126], ["O", 0.4531, 0.2082, 0.5361], ["O", 0.0938, 0.1246, 0.7346], ["O", 0.3069, 0.0424, 0.7132], ["Si", 0.5762, 0.682, 0.5776], ["O", 0.4367, 0.3551, 0.473], ["O", 0.9467, 0.1951, 0.661], ["Zr", 0.8166, 0.8703, 0.5876], ["O", 0.431, 0.5684, 0.4997], ["Si", 0.2857, 0.608, 0.9133], ["O", 0.0002, 0.2252, 0.9569], ["Si", 0.6299, 0.8115, 0.768], ["Zr", 0.7622, 0.0964, 0.7531], ["Zr", 0.6394, 0.1344, 0.9162], ["O", 0.942, 0.9408, 0.4735], ["O", 0.6157, 0.7075, 0.738], ["O", 0.3643, 0.4365, 0.6546], ["O", 0.5765, 0.9925, 0.8988], ["O", 0.1686, 0.3658, 0.8583], ["Zr", 0.5772, 0.9023, 0.8486], ["O", 0.5784, 0.5457, 0.5712], ["Zr", 0.147, 0.7985, 0.8435], ["Si", 0.1849, 0.025, 0.8199], ["O", 0.0523, 0.0451, 0.6199], ["Si", 0.6644, 0.4378, 0.5677], ["O", 0.7137, 0.8036, 0.8068], ["O", 0.7204, 0.2107, 0.7987], ["O", 0.0875, 0.9384, 0.7993], ["Si", 0.9717, 0.6304, 0.8476], ["O", 0.374, 0.3687, 0.8908], ["O", 0.2462, 0.7538, 0.8011], ["O", 0.9866, 0.0891, 0.5325], ["Si", 0.281, 0.9157, 0.6972], ["O", 0.4267, 0.6005, 0.7843], ["O", 0.8536, 0.4358, 0.9415], ["O", 0.9481, 0.9806, 0.6866], ["O", 0.8785, 0.9655, 0.7651], ["O", 0.5695, 0.1197, 0.7658], ["Si", 0.6378, 0.9729, 0.6922], ["O", 0.2353, 0.0222, 0.5818], ["O", 0.1566, 0.8692, 0.7076], ["O", 0.9149, 0.0594, 0.8384], ["Si", 0.3374, 0.5346, 0.5326], ["Zr", 0.8143, 0.5994, 0.6278], ["O", 0.7894, 0.6397, 0.4979], ["O", 0.9488, 0.8693, 0.5513], ["Zr", 0.0389, 0.9699, 0.7367], ["O", 0.9116, 0.8492, 0.9619], ["O", 0.1847, 0.6025, 0.6479], ["Si", 0.3787, 0.3049, 0.5138], ["Zr", 0.5617, 0.6686, 0.9199], ["O", 0.2082, 0.5317, 0.9421], ["O", 0.3901, 0.2555, 0.6995], ["Zr", 0.6791, 0.3613, 0.8234], ["Si", 0.3267, 0.3749, 0.6966], ["O", 0.5024, 0.6939, 0.6196], ["Zr", 0.1144, 0.1181, 0.9372], ["O", 0.2602, 0.7506, 0.9103]]}, "definitions": "The barrier for holes is the channel's valence edge less the insulator's, and that for electrons is the insulator's conduction edge less the channel's. By our own rule, the glass's valence edge passes over one filled level for every 20 anions, which in oxides usually puts it 0.2 to 0.7 eV under the highest, and with nitrogen can put it further. Its conduction edge passes over up to as many empty levels that are spread over fewer than ten atoms.", "run_times": ["r²SCAN and HSE06 on the channel's crystal in our DFT code (8 atoms): 322 s on 16 vCPUs (Intel Xeon).", "melt, quench and vibrations of the glass with PET-MAD, 6 runs (105 atoms): 914 to 1,838 s each on 4 vCPUs (AMD EPYC, Intel Xeon).", "r²SCAN relaxation of the glass in our DFT code, 6 runs (105 atoms): 167 to 313 s each on 16 vCPUs (AMD EPYC).", "levels of the glass in our DFT code, once with HSE06 and twice with dielectric-dependent PBE0, 6 runs (105 atoms): 193 to 270 s each on 16 vCPUs (AMD EPYC).", "melt and quench of the insulator on the channel with PET-MAD, 10 runs (250 atoms): 1,016 to 1,370 s each on 16 vCPUs (AMD EPYC).", "r²SCAN relaxation of the stack in our DFT code, 10 runs (250 atoms): 243 to 719 s each on 16 vCPUs (AMD EPYC, Intel Xeon)."]}